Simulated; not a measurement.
{"property": "core-level binding energies and their shifts (XPS)", "surface": "hydroxylated α-Al₂O₃(0001), with 15.3 bridging OH per nm²", "species": "What this step leaves on the surface.", "step": "First ligand exchange, on hydroxylated α-Al₂O₃(0001), with 15.3 bridging OH per nm²: Al(OiPr)₃ monomer binds at O–H and loses OiPr as iPrOH", "equation": "O–H* + Al(OiPr)₃ → O–Al(OiPr)₂* + iPrOH", "notation": "A star marks what is bound to the surface. OiPr is isopropoxo. Al(OiPr)₃ arrives as a monomer. Such compounds can form dimers or chains, and the energies leave out what it takes to part those.", "molecules": ["Al(OiPr)₃, triisopropoxoaluminium", "iPrOH, isopropanol"], "structure_from": "r²SCAN+rVV10 in our DFT code relaxed it, after a search with a learned potential. In that functional the step's energy is -2.09 eV, where a negative one is downhill. That doesn't show that the step occurs, and the product may have lower forms.", "series": ["Core levels after a step on several surfaces: Al(OiPr)₃ monomer binds at X–H and loses OiPr as iPrOH, changing the surface", "Core levels after a step on hydroxylated α-Al₂O₃(0001), with 15.3 bridging OH per nm²: M(OiPr)₃ binds at O–H and loses OiPr as iPrOH, changing the central atom M", "Core levels after a step on hydroxylated α-Al₂O₃(0001), with 15.3 bridging OH per nm²: AlL₃ binds at O–H and loses L as HL, changing the ligand L", "Core levels after a step on hydroxylated α-Al₂O₃(0001), with 15.3 bridging OH per nm²: a precursor of Al binds at O–H and loses OiPr as iPrOH, changing the rest of the precursor", "Core levels after a step on hydroxylated α-Al₂O₃(0001), with 15.3 bridging OH per nm²: Al(OiPr)₃ monomer loses one OiPr after another, the first as it arrives from the gas, changing the number of ligands already lost"], "slab": "The slab was cut from the bulk crystal, with 4 Al–O₃–Al layers, of which the lowest is held. Each outer Al was replaced by three H. Its back is bare and relaxed. Here its cell has 50 Al, 86 O, 34 H and 6 C in all, on 1.37 nm², which makes 0.73 of the added species per nm².", "definition": "A binding energy is the energy that takes one electron out of that atom's core shell, with the other electrons relaxed and the nuclei held, as in the main line of an X-ray photoelectron spectrum (XPS). It counts from the clean face's vacuum level, with the substrate's own lines held where they are on the clean face, as spectra are aligned in practice. A measured spectrum counts from the sample's Fermi level, and so lies several eV lower, so it's the distances between the lines here, the substrate's included, that compare with one. A shift is this line less the other, so that a positive one is a higher binding energy. Its initial-state part is the change in the depth of the shell's Kohn–Sham level without a hole, and its final-state part is the rest, which is negative where the hole is better screened. Satellites, multiplets and vibrations are left out.", "method": "Plane-wave PAW DFT in VASP 6.6.1, in r²SCAN, HSE06 and PBEsol, all on that one structure, with a cutoff of 450 eV, real-space projectors, Gaussian smearing of 0.05 eV, the Γ point, and the Coulomb kernel cut off across the vacuum. The PAW files are Al_GW, O, H and C. Each energy is the difference of two self-consistent total energies, with and without the hole (ΔSCF). The hole is spherical and has no spin, and the rest of the core is frozen. The runs have no spin. The electron leaves the slab. Our own classical correction turns the thin slab, with a hole in every cell, into a thick solid with one hole. It treats the hole as a charge in a layered dielectric (after Komsa and Pasquarello, Phys. Rev. Lett. 110, 095505, 2013), whose permittivity is the slab's own answer to a field in r²SCAN. With a hole the bands' fillings are held, with few or no empty bands, so VASP's warnings of too few bands and of their order are expected. The energy is minimised until a step gains under 3 meV, or for at most 16 steps (twice, if those still gain over 30), in PBEsol from the ground state's orbitals, and then in each other functional from the last one's. That aims at the state which grows out of the ground state, though where the hole pulls an empty level down, electrons can drift into it. Charges are Bader's, from critic2, and count the hole's own. They're only a rough guide to a shift, since a hole makes its atom's basin swell, and the border between two atoms of one element moves easily. So a species' gain of Bader electrons overstates what the hole draws from the slab, most of all where its atom is bonded to the surface. A bond here is a distance within about 0.4 Å of the sum of two covalent radii. For H that is 0.3 Å, so a line's fragment may be named without an H that bridges to the surface.", "scale": "The calculation gives only differences, so each functional is made to match one measured line of each element, which no shift depends on: Al 2p3/2 at 72.7 eV from the Fermi level in aluminium (as given by Preobrajenski et al., 2021), with HSE06 made to match r²SCAN on AlCl3 gas instead; O 1s at 539.9 eV in H2O gas (as given by Ozaki et al., 2016); C 1s at 290.84 eV in CH4 gas (as given by Wang and Chong, 2025). ", "known_errors": "Our lab check was on OH, water and small molecules on oxides, half of them on TiO₂. r²SCAN missed 14 measured shifts between two lines of one element in one sample by 0.30 eV on average, or 11% of their mean size (HSE06 by 0.31 eV and PBEsol by 0.29 eV), and by 1.1 at most, and had the right sign in 14 of the 14 of 0.2 eV or more. It missed 4 distances between lines of unlike elements by 0.34 eV on average, or 0.16% (HSE06 by 0.26 eV and PBEsol by 0.53 eV), and by 0.5 at most. That met our own marks. It had no case like this one, with such a species on this sort of substrate, so these values' errors may be larger. The scale of Al is set in a metallic crystal, and carries over to other materials less well. On such scales r²SCAN's binding energies of gases were off from measurements by -0.1 to +0.1 eV for Sn, -1.2 to -0.3 eV for Ti, -1.1 to -0.3 eV for Cr, +0.3 to +0.4 eV for Fe and +0.2 to +0.9 eV for Co (at most 0.3%), and no other element was tested. A distance between such a line and another element's has that error too, and shifts between like compounds should be surer. On the molecules by which we chose the PAW files, r²SCAN's shifts differed on average from those of all-electron PySCF, whose whole core relaxes, by 0.15 eV for Al (6%; 6 molecules; 0.09 eV in the final-state part alone), 0.03 eV for O (2%; 8 molecules; 0.05 eV in the final-state part alone) and 0.05 eV for C (1%; 10 molecules; 0.03 eV in the final-state part alone). In tests on a few insulators and semiconductors, a line moved by 0.03 eV on average and 0.16 at most with the holes twice as far apart, at the same coverage (21 holes, in PBEsol); by 0.03 eV on average and 0.10 at most with a thicker slab (9 holes, in PBEsol); by 0.01 eV on average and 0.08 at most with a finer k-mesh (15 holes, in PBEsol); by 0.03 eV on average and 0.13 at most with a cutoff of 600 eV and exact projectors (9 holes, in r²SCAN). Between our thin slabs of one compound, the distance of the substrate's own lines from each other varies by up to about 0.4 eV (0.7 in SrTiO₃). No shift of a surface species from a free molecule was checked against measurements, and such a one also has the error of the face's vacuum level. The lines are for this coverage, and include the field of the species in the other cells. In three PBEsol tests outside metals, a quarter of the coverage moved a line by 0.14 to 0.37 eV, or 14 to 27% of the species' change to the vacuum level. A line also depends on its structure: bonds 0.02 Å shorter moved one molecule's Hf 4f by 0.22 eV.", "doubts_on_the_structure": ["Each line's atom is described by its bonds in the structure that was used."], "substrate": {"about": "Its own lines are of a hole on one atom near the clean slab's middle, which is only 4 Å under its outermost atoms, moved by their initial-state shifts to the mean of that element's atoms there.", "binding_energy_eV": {"Al 2p3/2": {"r²SCAN": 77.52, "HSE06": 77.42, "PBEsol": 77.28}, "O 1s": {"r²SCAN": 534.24, "HSE06": 534.16, "PBEsol": 534.34}}, "standard_deviation_of_those_atoms'_levels_in_r²SCAN_eV": {"Al": 0.13, "O": 0.04}, "electronic_permittivity_in_the_slab's_middle_in_r²SCAN": 3.1, "change_of_the_vacuum_level_from_the_clean_face's_in_r²SCAN_eV": 0.44}, "lines": [{"line": "Al 2p3/2", "atom": "Al1", "which_is": "Al in C6H14AlO2, bonded to 2 O, and to 3 O of the surface", "atoms_like_it_with_itself": 1, "bond_lengths_ang": {"O": [1.8, 1.8], "surface O": [1.73, 2.0, 2.0]}, "height_over_the_clean_face's_outermost_heavy_atom_ang": 1.0, "binding_energy_eV": {"r²SCAN": 77.89, "HSE06": 77.83, "PBEsol": 77.7}, "shifts": [{"from": "the substrate's own line", "eV": {"r²SCAN": 0.37, "HSE06": 0.42, "PBEsol": 0.42}, "initial-state_part_in_r²SCAN_eV": 0.09, "final-state_part_in_r²SCAN_eV": 0.28}, {"from": "free Al(OiPr)3's Al bonded to 3 O", "eV": {"r²SCAN": -1.96, "HSE06": -2.06, "PBEsol": -2.02}, "initial-state_part_in_r²SCAN_eV": -1.0, "final-state_part_in_r²SCAN_eV": -0.96}], "in_r²SCAN": {"bader_charge_without_and_with_the_hole_e": [2.5, 2.94], "species'_gain_of_bader_electrons_with_the_hole": 0.31, "correction_for_the_hole's_images_already_included_eV": 2.41}}, {"line": "O 1s", "atom": "O2", "which_is": "O in C6H14AlO2, bonded to C and Al", "atoms_like_it_with_itself": 2, "bond_lengths_ang": {"C": [1.4], "Al": [1.8]}, "hydrogen_bonds": ["accepted from O, 1.77 Å from the H"], "height_over_the_clean_face's_outermost_heavy_atom_ang": 2.1, "binding_energy_eV": {"r²SCAN": 534.77, "HSE06": 534.69, "PBEsol": 534.93}, "shifts": [{"from": "the substrate's own line", "eV": {"r²SCAN": 0.53, "HSE06": 0.54, "PBEsol": 0.59}, "initial-state_part_in_r²SCAN_eV": 0.16, "final-state_part_in_r²SCAN_eV": 0.37}, {"from": "free Al(OiPr)3's O bonded to C and Al", "eV": {"r²SCAN": -2.15, "HSE06": -2.21, "PBEsol": -2.11}, "initial-state_part_in_r²SCAN_eV": -1.3, "final-state_part_in_r²SCAN_eV": -0.85}], "in_r²SCAN": {"bader_charge_without_and_with_the_hole_e": [-1.38, -0.78], "species'_gain_of_bader_electrons_with_the_hole": 0.13, "correction_for_the_hole's_images_already_included_eV": 2.54}}, {"line": "C 1s", "atom": "C3", "which_is": "C in C6H14AlO2, bonded to H, O and 2 C", "atoms_like_it_with_itself": 2, "bond_lengths_ang": {"H": [1.1], "O": [1.41], "C": [1.52, 1.53]}, "height_over_the_clean_face's_outermost_heavy_atom_ang": 3.4, "binding_energy_eV": {"r²SCAN": 290.18, "HSE06": 290.2, "PBEsol": 290.24}, "shifts": [{"from": "free Al(OiPr)3's C bonded to H, O and 2 C", "eV": {"r²SCAN": -1.74, "HSE06": -1.78, "PBEsol": -1.73}, "initial-state_part_in_r²SCAN_eV": -0.94, "final-state_part_in_r²SCAN_eV": -0.8}], "in_r²SCAN": {"bader_charge_without_and_with_the_hole_e": [0.6, -0.53], "species'_gain_of_bader_electrons_with_the_hole": 0.1, "range_of_the_like_atoms'_initial-state_shifts_from_this_one_eV": [0.0, 0.27], "correction_for_the_hole's_images_already_included_eV": 2.66}}, {"line": "C 1s", "atom": "C4", "which_is": "C in C6H14AlO2, bonded to 3 H and C", "atoms_like_it_with_itself": 4, "bond_lengths_ang": {"H": [1.09, 1.09, 1.1], "C": [1.53]}, "height_over_the_clean_face's_outermost_heavy_atom_ang": 3.2, "binding_energy_eV": {"r²SCAN": 288.8, "HSE06": 288.8, "PBEsol": 288.82}, "shifts": [{"from": "free Al(OiPr)3's C bonded to 3 H and C", "eV": {"r²SCAN": -1.47, "HSE06": -1.49, "PBEsol": -1.48}, "initial-state_part_in_r²SCAN_eV": -0.63, "final-state_part_in_r²SCAN_eV": -0.84}], "in_r²SCAN": {"bader_charge_without_and_with_the_hole_e": [0.04, -1.09], "species'_gain_of_bader_electrons_with_the_hole": 0.08, "range_of_the_like_atoms'_initial-state_shifts_from_this_one_eV": [-0.11, 0.34], "correction_for_the_hole's_images_already_included_eV": 2.64}}, {"line": "O 1s", "atom": "O5", "which_is": "surface O bonded to H and 2 Al, and to Al of the species", "atoms_like_it_with_itself": 2, "bond_lengths_ang": {"H": [0.97], "Al": [1.86, 2.1], "species Al": [2.0]}, "height_over_the_clean_face's_outermost_heavy_atom_ang": 0.0, "binding_energy_eV": {"r²SCAN": 536.31, "HSE06": 536.24, "PBEsol": 536.29}, "shifts": [{"from": "the substrate's own line", "eV": {"r²SCAN": 2.07, "HSE06": 2.08, "PBEsol": 1.95}, "initial-state_part_in_r²SCAN_eV": 1.45, "final-state_part_in_r²SCAN_eV": 0.62}], "in_r²SCAN": {"bader_charge_without_and_with_the_hole_e": [-1.52, -0.93], "range_of_the_like_atoms'_initial-state_shifts_from_this_one_eV": [0.0, 0.3], "correction_for_the_hole's_images_already_included_eV": 2.3}}, {"line": "O 1s", "atom": "O6", "which_is": "surface O bonded to 2 Al, and to Al of the species", "atoms_like_it_with_itself": 1, "bond_lengths_ang": {"Al": [1.78, 1.86], "species Al": [1.73]}, "height_over_the_clean_face's_outermost_heavy_atom_ang": -0.1, "binding_energy_eV": {"r²SCAN": 533.9, "HSE06": 533.81, "PBEsol": 534.01}, "shifts": [{"from": "the substrate's own line", "eV": {"r²SCAN": -0.34, "HSE06": -0.35, "PBEsol": -0.33}, "initial-state_part_in_r²SCAN_eV": -0.78, "final-state_part_in_r²SCAN_eV": 0.44}], "in_r²SCAN": {"bader_charge_without_and_with_the_hole_e": [-1.65, -0.92], "correction_for_the_hole's_images_already_included_eV": 2.29}}], "agreement_of_the_functionals": {"shifts_whose_sign_they_agree_on": 8, "shifts_whose_sign_they_disagree_on": 0, "their_mean_span": "0.06 eV, or 5% of the shifts' mean size"}, "clean_face's_top_atoms'_binding_energies_in_r²SCAN_eV": ["O bonded to H and 2 Al, 0.0 Å deep: 535.89", "Al bonded to 6 O, 0.9 Å deep: 77.47", "Al bonded to 6 O, 1.2 Å deep: 77.80", "O bonded to 4 Al, 2.2 Å deep: 534.48"], "structure": {"about": "In Å, with z along the outward normal. The atoms with lines are numbered, and the rest of the species and the slab's nearest atoms follow.", "cell_ang": [[12.576, 0.0, 0.0], [-6.288, 10.891, 0.0], [0.0, 0.0, 22.0]], "atoms": ["Al1 0.00 0.00 0.00", "O2 -1.16 0.76 1.15", "C3 0.41 -1.61 2.38", "C4 -0.68 -2.65 2.16", "O5 1.74 -0.32 -0.95", "O6 -1.07 -0.88 -1.04", "C 1.60 -2.19 3.13", "O 0.86 -1.09 1.15", "H 2.36 -1.42 3.29", "H 2.05 -2.99 2.53", "H 1.30 -2.60 4.09", "H -0.02 -0.79 2.98", "H -1.07 -3.02 3.11", "H -1.50 -2.23 1.58", "H -0.26 -3.51 1.62", "C -0.07 2.69 2.16", "C -1.14 1.61 2.27", "C -2.52 2.23 2.44", "H -0.34 3.42 1.38", "H 0.91 2.26 1.93", "H 0.02 3.25 3.09", "H -0.91 1.01 3.17", "H -2.57 2.86 3.33", "H -2.74 2.85 1.56", "H -3.27 1.45 2.52", "H 2.17 -0.74 -0.18", "H -2.36 1.00 -0.12", "Al -0.69 -2.39 -1.90", "Al -2.44 -0.36 -2.19", "Al 2.93 0.73 -1.91", "H 0.98 -2.48 -0.15", "H -0.06 2.37 -0.20", "O -0.02 1.76 -0.95", "Al 2.01 -1.93 -2.27", "H -1.46 -3.77 -0.17", "H 1.34 3.95 -0.20", "H -4.35 3.57 -0.14", "O -2.05 -1.94 -3.16", "H -3.46 -1.02 -0.13", "O -2.71 1.14 -1.03", "O -3.65 -1.32 -1.02", "O 3.39 -2.39 -1.02", "O 1.53 1.17 -3.14", "O 0.86 -2.83 -1.05", "O 3.19 -0.73 -3.14", "O 0.46 -1.45 -3.18", "O 2.52 2.25 -1.01", "O -1.28 0.82 -3.16", "H -1.23 4.41 -0.99"]}, "run_times": ["the ground state of a slab in VASP, in PBEsol and then r²SCAN and then HSE06, with its answer to a field (176 atoms): 1,508 s on 16 vCPUs (Intel Xeon).", "a core hole of a slab in VASP, in PBEsol and then r²SCAN and then HSE06, 6 runs (176 atoms): 806 to 1,071 s each on 16 vCPUs (AMD EPYC, Intel Xeon)."]}